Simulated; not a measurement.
{"formula": "Gd3Ga5O12", "space_group": "Ia-3d", "property": "sound speeds, the Debye temperature, and rough estimates of the thermal conductivity", "method": {"name": "Christoffel's equation for sound, starting from the crystal as relaxed in r²SCAN", "program": "VASP 6.6.1", "run_in": "r²SCAN", "by_quantity": ["Debye temperature, longitudinal speed of sound, transverse speed of sound: r²SCAN, from the elastic constants"], "in_general": "The elastic constants, from strained cells in the ground state's own method, give the speeds and the Debye temperature. Cahill's model gives the conductivity of a glass, and Slack's formula a rough one for the crystal, with no scattering calculated and the anharmonicity guessed from Poisson's ratio. In our test on 51 measured crystals, with r²SCAN's elastic constants, Slack's was typically off by a factor of 2.6, either way. The ground state's own program gives the stresses. Our own scripts fit the elastic constants to them, and apply the published formulas."}, "values": {"longitudinal_sound_speed_of_a_polycrystal_in_km/s": 6.4, "shear_sound_speed_of_a_polycrystal_in_km/s": 3.5, "Debye_mean_of_the_sound_speeds_in_km/s": 3.9, "highest_sound_speed_in_any_direction_in_km/s": 6.44, "lowest_sound_speed_in_any_direction_in_km/s": 3.41, "acoustic_impedance_of_a_polycrystal_in_MRayl": 45.3, "Debye_temperature_from_the_elastic_constants_in_K": 509, "least_lattice_thermal_conductivity_at_300_K_by_Cahill's_model_in_W/(m_K)": 1.19, "lattice_thermal_conductivity_at_300_K_by_Slack's_formula_in_W/(m_K)": 3.0}, "structure": {"cell": {"a": 12.386}, "sites": [["Gd", "24c", 0.125, 0, 0.25], ["Ga", "16a", 0, 0, 0], ["Ga", "24d", 0.375, 0, 0.25], ["O", "96h", 0.0285, 0.0541, 0.6493]], "relaxed_in": "r²SCAN", "starting_structure": "a measured one from the Crystallography Open Database"}, "notes_on_the_results": {"notes": ["Sound, from the elastic constants by VASP's r²SCAN: in a polycrystal 6.40 km/s lengthwise and 3.50 in shear, from a bulk modulus of 174 GPa, a shear modulus of 86.6 GPa and a density of 7.08 g/cm³. Its acoustic impedance is 45.3 MRayl.", "The three waves' speeds in km/s are 6.34, 3.56 and 3.56 along a. Over all directions they range from 3.41 to 6.44.", "Debye temperature: 509 K, from a mean speed of 3.90 km/s, which is over the single crystal's directions and weights the slowest waves most.", "Cahill's model gives 1.19 W/(m K) at 300 K for the conductivity that its lattice would have as a glass, which is roughly the least that it could have.", "Slack's formula gives 3 W/(m K) at 300 K, for 80 atoms in the primitive cell and a Grüneisen parameter of 1.69, which is only guessed from Poisson's ratio, 0.29. No scattering of phonons was calculated."]}, "run_times": {"this_calculation": ["The learned potential PET-OMat, finite-difference Hessian to precondition DFT's relaxation, 5 runs (80 atoms): 18 to 34 s each on 4 vCPUs (Intel Xeon), summing to 2.4 min.", "VASP, r²SCAN relaxation in a fixed cell for the elastic constants, 5 runs (80 atoms, 3×3×3 k-mesh, spin-polarised): from 2.3 h (2 steps) to 5.0 h (3 steps) on 32 vCPUs, summing to 19 h.", "Together these used 619 vCPU-hours."]}}